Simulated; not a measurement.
{"formula": "ZnFeSnO4", "space_group": "P4_122", "property": "magnetic ground state among collinear orders", "method": {"name": "r²SCAN+U (U = 2.5 eV on Fe)", "program": "dft", "known_error": "On oxides and halides with a U in our tests, it told rightly whether a magnet has a net moment or is an antiferromagnet in 158 of 184, missed measured ordered moments by 0.3 μB on average, and gave an order to 10 of 11 that really have none. Its competing phases and elements may have used any of our builds. Put on one zero, their energies agreed within 0.13 meV per atom in nine of ten, but about one magnetic run in fifty ended in another state."}, "notes": ["The moments are spins alone, and a site's is that within a sphere whose radius is about 0.4 of its atom's shortest bond.", "The values with spin–orbit coupling rest on a further run, with no atom moved and the spins started along c. All the others leave it out.", "In our tests on oxides, the gap in r²SCAN with a U missed measured ones by 0.5 eV on average, and was about as often too wide as too narrow."], "caution": "Some of these results are doubtful; see the notes after them.", "structure": {"cell": {"a": 6.199, "c": 8.56}, "sites": [["Zn", "4c", 0.256, 0.256, 0.375], ["Fe", "4a", 0, 0.2301, 0], ["Sn", "4b", 0.5, 0.234, 0], ["O", "8d", 0.0082, 0.2598, 0.7544], ["O", "8d", 0.2605, 0.4761, 0.9912]], "relaxed_in": "r²SCAN+U (U = 2.5 eV on Fe)", "starting_structure": "a calculated one from the Open Quantum Materials Database"}, "values": {"magnetic_order": "antiferromagnetic", "kind_of_order_is_decided_in_this_method": true, "net_moment_μB_per_formula_unit": 0.0, "site_moments_μB": {"Fe": [3.46, -3.46]}, "with_spin_orbit": {"sizes_of_spin_moments_μB": {"Fe": 3.46}}, "without_it_on_the_same_k_points": {"sizes_of_spin_moments_μB": {"Fe": 3.46}}, "list_of_orders": [{"order": "the ground state's order (spins opposed in all of the Fe–Fe pairs at 2.96 Å and 1/3 at 5.41 Å)", "energy_meV_per_magnetic_atom": -15.9}, {"order": "spins opposed in all of the Fe–Fe pairs at 2.96 Å and 2/3 at 5.41 Å", "energy_meV_per_magnetic_atom": -14.4}, {"order": "spins opposed in half of the Fe–Fe pairs at 2.96 Å and 1/3 at 5.41 Å", "energy_meV_per_magnetic_atom": -8.6}, {"order": "spins opposed in half of the Fe–Fe pairs at 2.96 Å and half at 5.41 Å", "energy_meV_per_magnetic_atom": -7.1}, {"order": "parallel spins", "energy_meV_per_magnetic_atom": 0}]}, "ground_state": {"method": "r²SCAN+U", "program": "dft", "energy_above_hull_meV_per_atom": 0}, "notes_on_the_results": {"notes": ["By their coarse meshes of k-points, the list's energies can be several meV off.", "The lowest calculated mixture of competing phases rests on the fitted energy of Fe, with which that metal's compounds are usually off by 0.1 eV for each of its atoms, and seldom by over 0.3. Alloys and other metal-rich compounds of Fe are left out in r²SCAN+U, and one of them might lower the mixture.", "Spins are opposed in all of the Fe–Fe pairs at 2.94 Å.", "This is the lowest state found from nine collinear starts. The list's distances and energies, per Fe, are from rougher runs with fewer k-points, on the structure relaxed from parallel spins. With the two compared states relaxed and with the full k-points, this state lies 17.1 meV per Fe below parallel spins. The list leaves out further states, from −7.0 up.", "The electrons with a U may settle in several states, and this is the lowest that a search found in this cell."]}}